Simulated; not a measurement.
{"material": "amorphous Y₁O₁.₀₉N₀.₂₇ on 4H-SiC", "family": "amorphous insulators on GaN and silicon carbide", "design": {"channel": "4H-SiC", "host": "Y", "guest": null, "share": 0.3, "nitrogen": 0.2}, "what": "one cell of amorphous Y₁O₁.₀₉N₀.₂₇", "formula": "Y41N11O45", "method": "Quenched from the melt with the learned potential PET-MAD, which also gave the vibrations, and relaxed with its cell in r²SCAN (our DFT code). The gap with vibrations is from one snapshot, so its difference from the gap at rest is noisy. A gap is at Γ. It passes over one filled level for every 20 anions, and up to as many empty ones that are spread over fewer than ten atoms. The optical permittivity is from r²SCAN in VASP.", "check_against_measurements": {"summary": "Barriers for holes were compared with 18 photoemission values from three groups, mostly of simple oxides on GaN. A change of insulator within one group's values was 0.63 eV off, against 1.03 eV for predicting no change, but among the metal oxides alone it was hardly better than predicting no change. Barriers for electrons failed the same check (1.6 eV off, no better than no change), and oxynitrides, the interface's own dipole and the other properties are unchecked.", "properties": {"barrier for holes": {"bar": "missed, with an error in a change of 0.63 eV, where 0.5 was allowed and predicting no change gives 1.03", "least_change_taken_as_resolved": "0.65 eV"}}, "failed": {"barrier for electrons": "an error in a change of 1.63 eV, against a bar of 0.50 and 1.60 for predicting no change"}}, "known_limit": "Against 12 measured cases on GaN and SiC, ten of this method's conduction edges were within about 0.8 eV, as often high as low. MgO's was about 3 eV too low, and that of an oxide of Al and Ti 1.5 eV too high. So a change in the barrier for electrons between insulators was no better than predicting none.", "caveats": ["By our own rule, a cell is partly crystallised if its cations' strongest Bragg peak is over half a perfect crystal's. Glassy ones have 0.15 to 0.4 of it, and some lie between.", "The hybrid's gaps of these glasses can miss those of real films by about 2 eV either way. Silica's is 9.9 eV against a measured 8.9 (Afanas'ev and Stesmans, 2000), and MgO's barriers on GaN are 2.3 eV for holes and 0.1 for electrons, against a measured 1.2 and 2.8 (Supardan and colleagues, 2019)."], "quench_ps": 13.8, "partly_crystallised": false, "density_g_cm3": 4.841, "optical_permittivity_zz": 4.342, "gap_ev": {"r2scan": 2.642, "hse06": 3.376, "dielectric_dependent_pbe0": 3.947, "dielectric_dependent_pbe0_with_vibrations": 3.751}, "cations": {"Y": {"anions_around": 5.61, "median_bond_angstrom": 2.281}}, "largest_force_left_ev_angstrom": 0.039, "structure_from_learned_potential": {"lattice_angstrom": [[11.577, 0.0, 0.0], [0.0, 11.577, 0.0], [0.0, 0.0, 11.577]], "sites_fractional": [["Y", 0.2212, 0.2571, 0.0476], ["O", 0.7956, 0.6862, 0.5043], ["N", 0.6081, 0.0317, 0.0498], ["Y", 0.6323, 0.5771, 0.4418], ["Y", 0.086, 0.122, 0.7641], ["Y", 0.0645, 0.6026, 0.0995], ["Y", 0.6095, 0.8832, 0.9178], ["Y", 0.4266, 0.9888, 0.1534], ["O", 0.7536, 0.7783, 0.0055], ["O", 0.7566, 0.9275, 0.5192], ["N", 0.7741, 0.442, 0.4794], ["Y", 0.9832, 0.1329, 0.1372], ["O", 0.5525, 0.7663, 0.4654], ["Y", 0.661, 0.3532, 0.6139], ["N", 0.2807, 0.7755, 0.6203], ["Y", 0.1815, 0.6428, 0.5006], ["Y", 0.6313, 0.5229, 0.8485], ["O", 0.2892, 0.7243, 0.3674], ["Y", 0.3849, 0.2758, 0.7536], ["Y", 0.3481, 0.4899, 0.987], ["O", 0.1193, 0.1279, 0.9532], ["O", 0.762, 0.4135, 0.7595], ["Y", 0.8703, 0.7661, 0.8497], ["O", 0.7192, 0.6678, 0.2706], ["Y", 0.9255, 0.9187, 0.4228], ["Y", 0.899, 0.6077, 0.3536], ["O", 0.0079, 0.4572, 0.739], ["O", 0.4829, 0.2815, 0.5979], ["Y", 0.6911, 0.1025, 0.2073], ["Y", 0.1143, 0.385, 0.5971], ["Y", 0.8072, 0.0565, 0.6561], ["O", 0.2607, 0.5119, 0.6374], ["Y", 0.4524, 0.3156, 0.234], ["O", 0.8994, 0.2759, 0.0282], ["Y", 0.188, 0.1254, 0.3645], ["Y", 0.7921, 0.372, 0.1419], ["O", 0.5166, 0.8247, 0.7271], ["Y", 0.6353, 0.6472, 0.0976], ["O", 0.3046, 0.6414, 0.8746], ["N", 0.7174, 0.1835, 0.5363], ["Y", 0.1653, 0.8371, 0.2704], ["O", 0.5462, 0.682, 0.9241], ["O", 0.0724, 0.8058, 0.4642], ["O", 0.4166, 0.9051, 0.9397], ["O", 0.4494, 0.1221, 0.8221], ["Y", 0.8717, 0.5588, 0.6303], ["Y", 0.5211, 0.1303, 0.4808], ["O", 0.4906, 0.4767, 0.3517], ["O", 0.8488, 0.211, 0.2548], ["N", 0.1383, 0.2189, 0.2048], ["Y", 0.6778, 0.7928, 0.626], ["O", 0.9563, 0.4708, 0.2253], ["Y", 0.4084, 0.6585, 0.7107], ["O", 0.4172, 0.0142, 0.5763], ["Y", 0.112, 0.3838, 0.3016], ["Y", 0.3487, 0.5789, 0.2629], ["N", 0.0362, 0.7255, 0.9524], ["N", 0.9967, 0.7275, 0.2373], ["O", 0.3824, 0.2365, 0.3888], ["O", 0.2354, 0.659, 0.1349], ["N", 0.4724, 0.3837, 0.8871], ["O", 0.515, 0.8076, 0.1695], ["O", 0.7557, 0.909, 0.7765], ["O", 0.0014, 0.7055, 0.7063], ["O", 0.553, 0.023, 0.3157], ["Y", 0.862, 0.2716, 0.433], ["O", 0.3016, 0.9695, 0.335], ["Y", 0.1307, 0.918, 0.9709], ["Y", 0.1014, 0.8524, 0.646], ["O", 0.2546, 0.8947, 0.1062], ["Y", 0.3961, 0.4246, 0.5087], ["N", 0.6215, 0.2774, 0.1532], ["Y", 0.5405, 0.1998, 0.9831], ["O", 0.9114, 0.1868, 0.7625], ["O", 0.7559, 0.6563, 0.7539], ["O", 0.9681, 0.9678, 0.0443], ["Y", 0.8805, 0.8351, 0.1331], ["O", 0.2977, 0.4089, 0.1617], ["O", 0.3878, 0.1763, 0.0985], ["Y", 0.3796, 0.9554, 0.7555], ["O", 0.9879, 0.0042, 0.6069], ["O", 0.732, 0.5032, 0.011], ["N", 0.5356, 0.5321, 0.6111], ["Y", 0.1238, 0.5967, 0.8228], ["O", 0.0199, 0.5371, 0.494], ["N", 0.0643, 0.2705, 0.4507], ["Y", 0.3818, 0.8584, 0.4734], ["O", 0.4608, 0.5773, 0.111], ["O", 0.1506, 0.4591, 0.9633], ["Y", 0.3767, 0.7478, 0.0277], ["O", 0.1808, 0.9568, 0.787], ["O", 0.2432, 0.485, 0.3997], ["Y", 0.9048, 0.3442, 0.8549], ["O", 0.2002, 0.2543, 0.7084], ["O", 0.0492, 0.0034, 0.3033], ["Y", 0.6394, 0.8462, 0.3211], ["O", 0.7988, 0.9373, 0.2684]]}, "structure_after_r2scan": {"lattice_angstrom": [[11.398, 0.099, -0.145], [0.099, 11.705, -0.273], [-0.145, -0.273, 11.628]], "sites_fractional": [["Y", 0.2196, 0.2645, 0.0498], ["O", 0.7917, 0.6763, 0.5106], ["N", 0.6122, 0.032, 0.0465], ["Y", 0.632, 0.5723, 0.4408], ["Y", 0.0834, 0.1212, 0.7631], ["Y", 0.0632, 0.605, 0.0998], ["Y", 0.6095, 0.8794, 0.915], ["Y", 0.4351, 0.9912, 0.1397], ["O", 0.7562, 0.7795, 0.0044], ["O", 0.7555, 0.9207, 0.5128], ["N", 0.7694, 0.4324, 0.4831], ["Y", 0.9831, 0.143, 0.125], ["O", 0.5533, 0.7669, 0.4641], ["Y", 0.6577, 0.3516, 0.6123], ["N", 0.2785, 0.7731, 0.6273], ["Y", 0.181, 0.6369, 0.4996], ["Y", 0.6356, 0.5226, 0.8484], ["O", 0.2896, 0.7187, 0.373], ["Y", 0.3887, 0.2642, 0.7511], ["Y", 0.3569, 0.4871, 0.982], ["O", 0.1155, 0.1309, 0.9546], ["O", 0.7646, 0.4145, 0.7563], ["Y", 0.8725, 0.7679, 0.8497], ["O", 0.7163, 0.6675, 0.2753], ["Y", 0.9317, 0.9285, 0.4192], ["Y", 0.9021, 0.6244, 0.3537], ["O", 0.007, 0.4577, 0.7411], ["O", 0.4782, 0.2806, 0.595], ["Y", 0.6946, 0.1036, 0.2085], ["Y", 0.1147, 0.3801, 0.6063], ["Y", 0.8034, 0.0549, 0.6542], ["O", 0.2588, 0.5079, 0.6322], ["Y", 0.4513, 0.3071, 0.2366], ["O", 0.895, 0.2817, 0.0256], ["Y", 0.1892, 0.1291, 0.3602], ["Y", 0.7889, 0.3763, 0.1452], ["O", 0.5185, 0.8243, 0.7288], ["Y", 0.64, 0.6551, 0.0972], ["O", 0.3068, 0.6364, 0.8756], ["N", 0.7144, 0.178, 0.532], ["Y", 0.1731, 0.8348, 0.2701], ["O", 0.5451, 0.6812, 0.9195], ["O", 0.0599, 0.7955, 0.4661], ["O", 0.4112, 0.9022, 0.9418], ["O", 0.4513, 0.116, 0.8256], ["Y", 0.8697, 0.553, 0.6287], ["Y", 0.5119, 0.124, 0.4791], ["O", 0.4899, 0.4691, 0.3513], ["O", 0.8531, 0.2176, 0.2512], ["N", 0.1374, 0.2297, 0.2056], ["Y", 0.6802, 0.7916, 0.6239], ["O", 0.9509, 0.4826, 0.2246], ["Y", 0.4127, 0.6593, 0.7172], ["O", 0.4189, 0.0137, 0.5852], ["Y", 0.0933, 0.3871, 0.3168], ["Y", 0.3517, 0.5744, 0.2603], ["N", 0.0392, 0.7285, 0.9569], ["N", 0.9954, 0.7347, 0.2358], ["O", 0.3758, 0.2315, 0.3869], ["O", 0.2351, 0.6651, 0.1409], ["N", 0.4819, 0.3799, 0.8795], ["O", 0.5231, 0.814, 0.1625], ["O", 0.7599, 0.9094, 0.7729], ["O", 0.0021, 0.7023, 0.7084], ["O", 0.5531, 0.0287, 0.308], ["Y", 0.8576, 0.2647, 0.4357], ["O", 0.2965, 0.9648, 0.3565], ["Y", 0.1341, 0.9256, 0.9717], ["Y", 0.0947, 0.8467, 0.6476], ["O", 0.2566, 0.8985, 0.1114], ["Y", 0.394, 0.4243, 0.507], ["N", 0.622, 0.2767, 0.1543], ["Y", 0.5452, 0.2003, 0.9839], ["O", 0.9078, 0.19, 0.7616], ["O", 0.7558, 0.6559, 0.7549], ["O", 0.967, 0.9726, 0.0387], ["Y", 0.8864, 0.8452, 0.1302], ["O", 0.3154, 0.4098, 0.1484], ["O", 0.3881, 0.1757, 0.0917], ["Y", 0.3763, 0.9526, 0.759], ["O", 0.987, 0.0048, 0.6067], ["O", 0.7353, 0.5041, 0.0119], ["N", 0.5343, 0.5332, 0.6074], ["Y", 0.1238, 0.5978, 0.8259], ["O", 0.0204, 0.5297, 0.488], ["N", 0.0627, 0.2663, 0.456], ["Y", 0.3795, 0.8526, 0.4841], ["O", 0.4637, 0.5864, 0.1084], ["O", 0.1498, 0.4618, 0.9638], ["Y", 0.3744, 0.7468, 0.0311], ["O", 0.1751, 0.9563, 0.789], ["O", 0.2435, 0.4844, 0.3882], ["Y", 0.9073, 0.3497, 0.8573], ["O", 0.1984, 0.2527, 0.7183], ["O", 0.0513, 0.0021, 0.2993], ["Y", 0.6413, 0.8509, 0.3275], ["O", 0.7973, 0.9398, 0.269]]}, "run_times": ["r²SCAN and HSE06 on the channel's crystal in our DFT code (8 atoms): 8 s on 16 vCPUs (Intel Xeon).", "melt, quench and vibrations of the glass with PET-MAD, 6 runs (97 atoms): 2,168 to 2,797 s each on 4 vCPUs (AMD EPYC).", "r²SCAN relaxation of the glass in our DFT code, 6 runs (97 atoms): 116 to 589 s each on 16 vCPUs (AMD EPYC, Intel Xeon).", "levels of the glass in our DFT code, once with HSE06 and twice with dielectric-dependent PBE0, 6 runs (97 atoms): 223 to 347 s each on 16 vCPUs (AMD EPYC).", "melt and quench of the insulator on the channel with PET-MAD, 10 runs (271 atoms): 733 to 3,732 s each on 16 vCPUs (AMD EPYC, Intel Xeon).", "r²SCAN relaxation of the stack in our DFT code, 10 runs (367 atoms): 246 to 896 s each on 16 vCPUs (Intel Xeon)."]}